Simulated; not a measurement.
{"formula": "NiAsSe", "space_group": "P2_13", "property": "electron–phonon coupling and superconductivity", "method": {"name": "Harmonic phonons and their coupling to the electrons by linear response in r²SCAN, without spin–orbit coupling, and then the isotropic Eliashberg equations, with an assumed μ* of 0.13, the conventional value (arXiv:cond-mat/9604124), which we take at the phonons' root mean square energy", "program": "dft", "known_error": "In our tests on 39 superconductors it gave 0.3 to 5.5 times the measured transition temperature, and typically 1.3 times, on 20 its λ was typically 1.5 times the value inferred from experiment, and a few metals that hardly superconduct, or don't, got transitions of up to 12 K."}, "notes": ["The mesh of phonons stands for a supercell 12 Å wide. The electrons' smearing of 0.4 eV, with which the phonons were calculated, can hide a weak charge-density wave. For the sums over the Fermi surface, the phonons and their coupling were interpolated onto a much denser mesh.", "A transition temperature of zero means that none was found down to 0.1 K."], "values": {"electron_phonon_coupling_lambda": 0.26, "lambda_by_the_element_that_moves": {"Ni": 0.08, "As": 0.09, "Se": 0.09}, "three_lowest_branches_share_of_lambda_percent": 13, "most_strongly_coupled_share_of_the_zone_that_gives_half_of_lambda_percent": 48, "superconducting_temperature_K": 0.0, "superconducting_temperature_at_other_mu_star_K": {"0.10": 0, "0.16": 0}, "superconducting_temperature_anisotropic_K": 0.0, "sommerfeld_coefficient_with_phonon_enhancement_mJ_per_K2_per_mol_of_formula_units": 4.6, "states_of_both_spins_at_fermi_level_per_eV_per_atom": 0.52, "plasma_energy_eV": 3.6, "root_mean_square_fermi_speed_1e6_m_per_s": 0.4, "coupling_weighted_logarithmic_mean_phonon_energy_meV": 19, "coupling_weighted_root_mean_square_phonon_energy_meV": 22, "lambda_times_mean_square_phonon_energy_meV2": 120, "phonon_energy_below_which_half_of_lambda_lies_meV": 19, "highest_phonon_energy_meV": 30}, "structure": {"cell": {"a": 5.843}, "sites": [["Ni", "4a", 0.0041, 0.0041, 0.0041], ["As", "4a", 0.6218, 0.6218, 0.6218], ["Se", "4a", 0.3795, 0.3795, 0.3795]], "relaxed_in": "r²SCAN", "starting_structure": "a measured one from the Crystallography Open Database"}, "ground_state": {"method": "r²SCAN", "program": "dft", "energy_above_hull_meV_per_atom": 0, "magnetic_order": "none"}, "notes_on_the_results": {"notes": ["With an eighth of the points on the mesh for the Fermi surface, λ comes out 6% higher. That is usually mostly the coarser mesh's own error, and no error bar. The full mesh's density of states is within 3% of the converged one. The phonons' own mesh wasn't refined."]}, "run_times": {"this_property": ["r²SCAN single point, 2 runs (12 atoms): 10 s (54 k-points) and 30 s (432 k-points) on 4 vCPUs (AMD EPYC).", "r²SCAN relaxation (12 atoms, 250 k-points, 2 steps): 10 s on 16 vCPUs (AMD EPYC).", "r²SCAN DFPT electron–phonon coupling with its ground state, Boltzmann resistivity and Eliashberg equations (12 atoms, 6×6×6 k-mesh, 2×2×2 q-mesh, 14×14×14 fine k- and q-mesh): 45 min on 60 vCPUs (AMD EPYC).", "Together these used 46 vCPU-hours."]}}